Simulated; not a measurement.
{"formula": "Ti2NbIn", "space_group": "P4/mmm", "property": "plasma frequency and Fermi velocity", "method": {"name": "r²SCAN", "program": "The DFT code and BoltzTraP2 26.3.1", "known_error": "In our tests on 28 metals, its plasma frequencies missed the measured ones by 13% in the median and were mostly too high, most of all in the magnets Fe and FeSn, at 1.7 and 2.6 times the measured."}, "notes": ["BoltzTraP2 interpolated the bands from 354 irreducible k-points. The sums over the Fermi surface are at 300 K, without spin–orbit coupling. The plasma frequency is Drude's, unscreened. All electrons are taken to have one mean free path λ, which isn't calculated. Correlations that make electrons heavier are left out.", "These are the figures of the magnetic order that is given, and can change much with that order."], "caution": "The crystal's structure or ground state is in some doubt; see the notes after the results.", "values": {"plasma_frequency_eV": 3.78, "rms_fermi_velocity_1e5_m_per_s": 3.4, "resistivity_times_mean_free_path_1e-16_ohm_m2": 12.5, "lowest_plasma_frequency_eV": 2.98, "highest_plasma_frequency_eV": 4.13, "resistivity_times_mean_free_path_along_best_axis_1e-16_ohm_m2": 10.6, "resistivity_times_mean_free_path_along_worst_axis_1e-16_ohm_m2": 19.5}, "structure": {"cell": {"a": 3.361, "c": 6.491}, "sites": [["Ti", "2g", 0, 0, 0.2271], ["Nb", "1c", 0.5, 0.5, 0], ["In", "1d", 0.5, 0.5, 0.5]], "relaxed_in": "r²SCAN", "starting_structure": "a calculated one from the Open Quantum Materials Database"}, "ground_state": {"method": "r²SCAN", "program": "dft", "energy_above_hull_meV_per_atom": 0, "magnetic_order": "antiferromagnetic", "kind_of_order_is_decided_in_this_method": false}, "notes_on_the_results": {"notes": ["The plasma frequency is 4.13 eV in the ab plane and 2.98 along c, with a root mean square of 3.78. On their own k-mesh, these sums have 0.87 states per eV and atom at the Fermi level.", "The resistivity times λ is 10.6 × 10⁻¹⁶ Ω m² in the ab plane and 19.5 along c, with a harmonic mean of 12.5.", "The remaining notes are on the crystal's structure and ground state.", "The magnetic order is undecided, since the lowest states are too close to rank with confidence. DFT often gives a metal weak moments that the real one lacks, so this one's may not be real."]}, "run_times": {"this_property": ["r²SCAN single point with band energies, 5 runs (8 atoms, 1,372 k-points, spin-polarised): from 24 s (bands at 144 k-points) to 32 s (bands at 354 k-points) on 16 vCPUs (AMD EPYC), summing to 2.4 min.", "BoltzTraP2, band interpolation and Boltzmann transport, 3 runs (8 atoms, 16 bands): from 5 s (60 irreducible k-points) to 6 s (144 irreducible k-points) on 4 vCPUs (Intel Xeon), summing to 16 s.", "Together these used 39 vCPU-minutes."]}}